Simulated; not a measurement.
{"formula": "Cs2U3(HPO3)4(PO4)2", "space_group": "C2/m", "property": "magnetic ground state among collinear orders", "method": {"name": "r²SCAN+U (U = 1 eV on uranium)", "program": "dft", "known_error": "On oxides and halides of Ce and uranium we have tested it on only two measured magnets, which are too few to give its error."}, "notes": ["The moments are spins alone, and a site's is that within a sphere whose radius is about 0.4 of its atom's shortest bond.", "A label such as U1 counts that element's sites, in the structure's order.", "The values with spin–orbit coupling rest on a further run, with no atom moved and the spins started along c. All the others leave it out.", "The moments on uranium are the spins alone, without the orbital moment, which opposes the spin and is usually as large or larger. The real moments on uranium, and their order, may be quite different, or they may vanish.", "In our tests on UO₂, CeO₂ and CeF₃, the gap in r²SCAN+U was about 1 to 3 eV too narrow (against the measured gaps in Chen and Kaltsoyannis, J. Phys. Chem. C 126, 11426, 2022; Lukens et al., Chemical Science, 2023; and Itoh et al., Journal of Luminescence, 2009).", "With spin–orbit coupling a gap in r²SCAN+U is usually too narrow, so it needn't be nearer the real one than the gap without."], "caution": "Some of these results are doubtful; see the notes after them.", "structure": {"cell": {"a": 25.889, "b": 5.639, "c": 7.663, "beta": 99.49}, "sites": [["Cs", "4i", 0.1697, 0, 0.079], ["U", "2a", 0, 0, 0], ["U", "4i", 0.3206, 0, 0.4257], ["H", "4i", 0.0561, 0, 0.5854], ["H", "4i", 0.4632, 0, 0.345], ["P", "4i", 0.0853, 0, 0.4467], ["P", "4i", 0.2438, 0, 0.6875], ["P", "4i", 0.4314, 0, 0.178], ["O", "4i", 0.0453, 0, 0.2752], ["O", "4i", 0.2296, 0, 0.4837], ["O", "4i", 0.3038, 0, 0.7267], ["O", "4i", 0.3747, 0, 0.2021], ["O", "8j", 0.0541, 0.2762, 0.9174], ["O", "8j", 0.1181, 0.2247, 0.4622], ["O", "8j", 0.2201, 0.2213, 0.7636]], "relaxed_in": "r²SCAN+U (U = 1 eV on uranium)", "starting_structure": "a measured one from the Crystallography Open Database"}, "values": {"magnetic_order": "ferromagnetic", "kind_of_order_is_decided_in_this_method": false, "net_moment_μB_per_formula_unit": 6.0, "magnetisation_T": 0.13, "site_moments_μB": {"U1": 1.69, "U2": 1.71}, "with_spin_orbit": {"sizes_of_spin_moments_μB": {"U": 1.6}, "net_spin_moment_μB_per_formula_unit": 5.68}, "without_it_on_the_same_k_points": {"sizes_of_spin_moments_μB": {"U": 1.7}, "net_spin_moment_μB_per_formula_unit": 6.0}, "list_of_orders": [{"order": "spins opposed in all of the U2–U2 pairs at 4.90 Å, none of the U1–U2 pairs at 6.49 Å and none at 6.72 Å", "energy_meV_per_magnetic_atom": -0.1}, {"order": "spins opposed in all of the U2–U2 pairs at 4.90 Å, all of the U1–U2 pairs at 6.49 Å and none at 6.72 Å", "energy_meV_per_magnetic_atom": 0.0}, {"order": "spins opposed in half of the U2–U2 pairs at 4.90 Å, half of the U1–U2 pairs at 6.49 Å and half at 6.72 Å", "energy_meV_per_magnetic_atom": 0.0}, {"order": "parallel spins", "energy_meV_per_magnetic_atom": 0}]}, "ground_state": {"method": "r²SCAN+U", "program": "dft", "energy_above_hull_meV_per_atom": 0}, "notes_on_the_results": {"notes": ["By their coarse meshes of k-points, the list's energies can be several meV off.", "The lowest orders that were compared lie within 1 meV per magnetic atom of each other, so in this method the crystal would order only below about 10 K, if at all, unless other pairs of spins couple more strongly.", "The magnetic order is undecided, since the lowest states are too close to rank with confidence. One of them has opposed spins and no net moment, and the values are for another.", "No state is clearly lower than this one, of those found from 11 collinear starts. The list's distances and energies, per U, are from rougher runs with fewer k-points, on the structure relaxed from parallel spins. With the full k-points, and relaxed only where that promised a gain, the best other state lies 0.1 meV per U lower. That is so slight that parallel spins are shown by convention. In the rougher runs, an opposed order at 0.0 meV per U has a gap in r²SCAN+U that is 0.09 eV wider than parallel spins'. The list leaves out further states, from 0.0 up.", "The electrons with a U may settle in several states, and this is the lowest that a search found in this cell."]}}